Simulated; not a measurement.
{"material": "amorphous Sn₃₈Zn₃₆In₂₆ oxide", "nominal_atomic_percent": {"In": 10.36, "O": 60.16, "Sn": 15.14, "Zn": 14.34}, "how_its_cells_were_made": "The learned potential PET-MAD-S 1.6 cooled 6 melts of about 98 atoms (starting temperature 3300 to 3900 K) at 73 to 680 K/ps, with its pressure corrected to DFT's, to 45% of their starting temperature, and then to 300 K in a few ps. VASP, in r²SCAN+rVV10 without spin, then relaxed each glass's atoms and volume at 0 K. Springs kept the hot anions from pairing. So fast a quench leaves more disorder than a real glass has, and the composition may really crystallise or unmix.", "cell": "Number 6 of 6. One cell's values scatter about the glass's.", "atoms_in_the_cell": {"In": 10, "O": 60, "Sn": 15, "Zn": 15}, "structure": {"method": "A learned potential's quench, last relaxed in r²SCAN+rVV10 by our DFT code.", "cubic_cell_side_angstrom": 10.717, "positions_angstrom": {"In": [[4.4, 4.75, 1.04], [0.12, 7.71, 8.48], [10.3, 3.93, 7.81], [1.19, 0.4, 2.49], [10.11, 0.18, 6.08], [9.06, 9.42, 0.79], [6.79, 9.64, 3.24], [1.49, 4.15, 1.96], [5.4, 4.97, 8.68], [5.05, 10.48, 8.77]], "O": [[7.03, 0.93, 9.64], [2.89, 3.35, 0.57], [3.47, 9.32, 7.83], [8.46, 10.02, 4.77], [2.3, 2.38, 3.28], [7.66, 0.17, 1.76], [5.66, 1.25, 7.34], [9.24, 7.04, 4.22], [6.87, 6.15, 9.83], [8.04, 2.8, 0.91], [8.29, 2.45, 3.99], [3.22, 10.57, 2.92], [0.1, 4.01, 3.56], [0.73, 9.39, 5.22], [5.42, 8.85, 1.87], [8.32, 0.67, 7.18], [2.95, 0.94, 5.62], [4.84, 0.46, 0.19], [3.11, 1.07, 8.78], [3.71, 8.61, 5.1], [0.16, 2.22, 6.61], [9.69, 4.95, 6.17], [10.53, 3.8, 0.56], [0.81, 1.87, 9.64], [4.81, 2.9, 4.98], [8.95, 2.9, 9.0], [1.03, 6.05, 1.14], [1.31, 6.86, 4.13], [4.54, 6.59, 7.57], [0.83, 10.12, 7.6], [1.84, 6.96, 7.59], [2.87, 8.07, 1.89], [2.07, 10.62, 0.58], [9.66, 5.82, 8.92], [2.16, 4.2, 5.56], [10.24, 1.38, 1.74], [9.16, 8.51, 7.56], [7.19, 6.75, 6.69], [3.93, 5.91, 10.03], [7.13, 4.89, 4.18], [8.67, 5.37, 1.69], [0.1, 1.01, 4.23], [5.73, 3.57, 10.49], [4.52, 6.23, 4.8], [3.26, 5.18, 2.75], [5.36, 2.38, 2.39], [6.1, 9.26, 7.1], [10.06, 7.76, 10.59], [1.71, 8.54, 9.78], [6.83, 3.97, 7.44], [7.83, 8.04, 1.86], [7.51, 8.82, 9.95], [1.37, 4.4, 8.7], [3.82, 3.7, 7.98], [9.85, 10.68, 9.97], [6.01, 6.05, 1.65], [5.74, 0.33, 4.36], [0.03, 9.29, 2.16], [4.61, 8.63, 10.11], [6.61, 7.9, 4.38]], "Sn": [[7.31, 2.17, 8.09], [2.52, 2.94, 9.4], [10.07, 5.74, 0.19], [7.56, 6.49, 3.13], [6.27, 7.72, 0.39], [6.37, 1.63, 0.77], [3.17, 7.16, 3.64], [1.0, 2.7, 4.88], [5.4, 7.64, 6.06], [1.42, 10.67, 9.41], [3.31, 7.54, 8.92], [4.1, 1.38, 3.82], [2.42, 9.75, 6.18], [3.8, 9.73, 1.15], [9.76, 2.01, 10.65]], "Zn": [[4.06, 2.19, 6.76], [8.41, 8.12, 5.7], [0.0, 8.3, 3.8], [6.53, 3.02, 3.97], [2.43, 5.15, 7.2], [3.83, 4.46, 4.54], [8.37, 10.04, 8.66], [9.09, 3.56, 2.64], [1.12, 8.0, 0.99], [6.75, 0.02, 5.99], [10.68, 5.65, 4.73], [7.27, 4.63, 0.44], [7.78, 5.01, 6.0], [8.98, 0.85, 3.27], [7.95, 7.1, 8.48]]}}, "density": {"method": "The volume that VASP's r²SCAN+rVV10 gave after the learned potential's quench.", "known_error": "It was 4% from the measured density (root mean square) in 45 oxide glasses and dense films.", "g_per_cm3": 6.57}, "thermal_conductivity": {"method": "Calculated by the harmonic theory of Allen and Feldman, in r²SCAN+rVV10 without spin, by our plane-wave PAW DFT code. That relaxed the cell's atoms again at its volume, to 0.003 eV/Å, and found its force constants by perturbation theory, at 500 eV and Γ. They were interpolated to 4×4×4 wavevectors, with the long-ranged forces of the Born charges. A mode's diffusivity sums its couplings to the others by the heat flux, and we gave that sum's delta function a Gaussian's standard deviation of 0.99 meV, which is four spacings of the lower half of the modes. The modes have Bose–Einstein statistics, and the structure is frozen at every temperature. Anharmonicity, the long free paths of sound waves, any electrons' heat and a film's interfaces are left out.", "known_error": "It usually reads low, and it failed its check on films. For about 55 bulk oxide glasses at room temperature, it gave a median 0.8 of the measured value, and 0.65 to 1.1 for eight in ten. About a quarter of those were measured as diffusivities, which we multiplied by our own heat capacities. For 19 oxide and nitride films the median was 0.8 too, but that range was 0.5 to 1.6, and it predicted the changes between one laboratory's films no better than assuming none. In–Zn and In–Ga–Zn oxides read 0.45 to 0.75, and no oxide of Hf or Zr could be checked. Other temperatures are nearly unchecked, and the cold values can be much lower still, as Si₃N₄'s was at 100 K.", "at_300_k_w_per_m_k": 0.855, "along_x_y_and_z_at_300_k_w_per_m_k": [0.893, 0.858, 0.814], "by_temperature_w_per_m_k": {"100 K": 0.482, "150 K": 0.636, "200 K": 0.739, "250 K": 0.808, "300 K": 0.855, "400 K": 0.912, "500 K": 0.943, "600 K": 0.961}}, "dielectric_response": {"method": "Perturbation theory in r²SCAN+rVV10 by our DFT code, on a shifted 2×2×2 mesh, with the ions' part from the harmonic modes at Γ. One soft mode can dominate that part in a cell.", "known_error": "These weren't themselves checked against measurements. In 356 oxide cells both constants were a median 2% above those of a method in VASP, whose static constant erred by about 25% against measured oxides. That one was 1.6 to 1.8 times too high for five of nine films with much La or Zr, and only 0.4 to 0.6 of the four highest measured constants, those of Nb₂O₅, SrTa₂O₆, LaLuO₃ and a bismuth borate.", "electronic_dielectric_constant": 4.42, "static_dielectric_constant": 16.4, "mean_born_charges_e": {"In": 3.37, "O": -2.12, "Sn": 4.02, "Zn": 2.2}}, "notes_on_the_results": {"remarks": ["1 of the 6 melts showed Bragg peaks at first, and ended amorphous only when cooled again, faster."]}, "run_times": ["r²SCAN+rVV10 relaxation, perturbation theory with a field and Allen–Feldman sums in our DFT code (100 atoms): 600 s on 16 vCPUs (AMD EPYC)."]}